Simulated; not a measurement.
{"series": "Core levels after a step on hydroxylated α-Al₂O₃(0001), with 15.3 bridging OH per nm²: SiMe₂(NMe₂)₂ loses one NMe₂ after another, the first as it arrives from the gas", "what_changes": "the number of ligands already lost", "about": "These values are gathered from the members' own records, and the series may have further members that aren't given here. A pair of members is compared in the methods that have both. The methods disagree on it if two put it in opposite orders, each by more than any stated margin, and it's otherwise too close to tell if one is within that margin. Signs are counted likewise. A percentage is null where the mean size is within the margin. Agreement between methods doesn't show that they're right.", "quantities": [{"quantity": "Si 2p3/2 binding energy from the clean face's vacuum level, in eV", "methods_and_checks": ["Plane-wave PAW DFT in VASP 6.6.1, as the difference of total energies with and without a core hole, corrected on a surface for the hole's periodic images. Each functional takes the same structure, which r²SCAN+rVV10 in our DFT code relaxed, mostly from a learned potential's proposal. Each element's binding energies are tied to one measured line, so the functionals' agreement on their size shows little, and it's their changes between members that test them. The runs have a frozen core, and on our test molecules r²SCAN's 2p shifts of Al, Si, P and S were on average 6 to 7% larger than all-electron PySCF's, by up to 0.6 eV, and some metals' were off by as large a share or more. A small shift whose initial- and final-state parts nearly cancel can be off by a larger one. A member with unlike atoms of an element gives the sort that its note names. Unless the quantity names an element, that atom can be of another element from one member to the next, as the one that binds comes first. Outside metals each face has its own zero, its vacuum level, so a change of binding energy between faces includes that of their potentials, and spectra wouldn't show it as it stands. Members can differ in their site and coverage, and their own records have the known errors."], "members": [{"member": "0", "note": "2p3/2 of Si in C4H12NSi, bonded to N and 2 C, and to O of the surface; its sort is unchecked against measurements", "r²SCAN": 105.4, "HSE06": 105.41, "PBEsol": 105.33}, {"member": "1", "note": "2p3/2 of Si in C2H6Si, bonded to 2 C, and to 2 O of the surface; its sort is unchecked against measurements", "r²SCAN": 105.19, "HSE06": 105.2, "PBEsol": 105.1}], "agreement": {"margin": 0.1, "all methods": {"on_each_member's_sign": {"agree": 2, "disagree": 0}, "on_each_pair's_order": {"agree": 1, "disagree": 0}}, "HSE06 against r²SCAN": {"on_each_member's_sign": {"agree": 2, "disagree": 0}, "on_each_pair's_order": {"agree": 1, "disagree": 0}, "mean_difference": 0.01, "mean_absolute_difference_as_percent_of_the_mean_size": 0.0, "mean_absolute_difference_in_changes_between_members_as_percent_of_their_mean_size": 0.0}, "PBEsol against r²SCAN": {"on_each_member's_sign": {"agree": 2, "disagree": 0}, "on_each_pair's_order": {"agree": 1, "disagree": 0}, "mean_difference": -0.08, "mean_absolute_difference_as_percent_of_the_mean_size": 0.1, "mean_absolute_difference_in_changes_between_members_as_percent_of_their_mean_size": 9.5}}}, {"quantity": "C 1s binding energy from the clean face's vacuum level, in eV", "methods_and_checks": ["Plane-wave PAW DFT in VASP 6.6.1, as the difference of total energies with and without a core hole, corrected on a surface for the hole's periodic images. Each functional takes the same structure, which r²SCAN+rVV10 in our DFT code relaxed, mostly from a learned potential's proposal. Each element's binding energies are tied to one measured line, so the functionals' agreement on their size shows little, and it's their changes between members that test them. The runs have a frozen core, and on our test molecules r²SCAN's 2p shifts of Al, Si, P and S were on average 6 to 7% larger than all-electron PySCF's, by up to 0.6 eV, and some metals' were off by as large a share or more. A small shift whose initial- and final-state parts nearly cancel can be off by a larger one. A member with unlike atoms of an element gives the sort that its note names. Unless the quantity names an element, that atom can be of another element from one member to the next, as the one that binds comes first. Outside metals each face has its own zero, its vacuum level, so a change of binding energy between faces includes that of their potentials, and spectra wouldn't show it as it stands. Members can differ in their site and coverage, and their own records have the known errors."], "members": [{"member": "0", "note": "1s of C in C4H12NSi, bonded to 3 H and Si; its sort is unchecked against measurements", "r²SCAN": 288.66, "HSE06": 288.67, "PBEsol": 288.69}, {"member": "1", "note": "1s of C in C2H6Si, bonded to 3 H and Si; its sort is unchecked against measurements", "r²SCAN": 288.13, "HSE06": 288.15, "PBEsol": 288.17}], "agreement": {"margin": 0.1, "all methods": {"on_each_member's_sign": {"agree": 2, "disagree": 0}, "on_each_pair's_order": {"agree": 1, "disagree": 0}}, "HSE06 against r²SCAN": {"on_each_member's_sign": {"agree": 2, "disagree": 0}, "on_each_pair's_order": {"agree": 1, "disagree": 0}, "mean_difference": 0.015, "mean_absolute_difference_as_percent_of_the_mean_size": 0.0, "mean_absolute_difference_in_changes_between_members_as_percent_of_their_mean_size": 1.9}, "PBEsol against r²SCAN": {"on_each_member's_sign": {"agree": 2, "disagree": 0}, "on_each_pair's_order": {"agree": 1, "disagree": 0}, "mean_difference": 0.035, "mean_absolute_difference_as_percent_of_the_mean_size": 0.0, "mean_absolute_difference_in_changes_between_members_as_percent_of_their_mean_size": 1.9}}}, {"quantity": "shift from the substrate's own line, of a surface atom that the species has changed, in eV", "methods_and_checks": ["Plane-wave PAW DFT in VASP 6.6.1, as the difference of total energies with and without a core hole, corrected on a surface for the hole's periodic images. Each functional takes the same structure, which r²SCAN+rVV10 in our DFT code relaxed, mostly from a learned potential's proposal. Each element's binding energies are tied to one measured line, so the functionals' agreement on their size shows little, and it's their changes between members that test them. The runs have a frozen core, and on our test molecules r²SCAN's 2p shifts of Al, Si, P and S were on average 6 to 7% larger than all-electron PySCF's, by up to 0.6 eV, and some metals' were off by as large a share or more. A small shift whose initial- and final-state parts nearly cancel can be off by a larger one. A member with unlike atoms of an element gives the sort that its note names. Unless the quantity names an element, that atom can be of another element from one member to the next, as the one that binds comes first. Outside metals each face has its own zero, its vacuum level, so a change of binding energy between faces includes that of their potentials, and spectra wouldn't show it as it stands. Members can differ in their site and coverage, and their own records have the known errors."], "members": [{"member": "0", "note": "1s of surface O bonded to 2 Al, and to Si of the species; its sort is unchecked against measurements", "r²SCAN": 0.76, "HSE06": 0.75, "PBEsol": 0.72}, {"member": "1", "note": "1s of surface O bonded to 2 Al, and to Si of the species; its sort is unchecked against measurements", "r²SCAN": 0.48, "HSE06": 0.47, "PBEsol": 0.45}], "agreement": {"margin": 0.1, "all methods": {"on_each_member's_sign": {"agree": 2, "disagree": 0}, "on_each_pair's_order": {"agree": 1, "disagree": 0}}, "HSE06 against r²SCAN": {"on_each_member's_sign": {"agree": 2, "disagree": 0}, "on_each_pair's_order": {"agree": 1, "disagree": 0}, "mean_difference": -0.01, "mean_absolute_difference_as_percent_of_the_mean_size": 1.6, "mean_absolute_difference_in_changes_between_members_as_percent_of_their_mean_size": 0.0}, "PBEsol against r²SCAN": {"on_each_member's_sign": {"agree": 2, "disagree": 0}, "on_each_pair's_order": {"agree": 1, "disagree": 0}, "mean_difference": -0.035, "mean_absolute_difference_as_percent_of_the_mean_size": 5.6, "mean_absolute_difference_in_changes_between_members_as_percent_of_their_mean_size": 3.6}}}]}